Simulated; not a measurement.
{"formula": "Ni3Ge2", "space_group": "Cmcm", "property": "relaxed structure and formation energy", "method": {"name": "r²SCAN", "program": "dft", "known_error": "On alloys and other crystals with few anions or none in our tests, it missed measured formation enthalpies by 0.05 eV per atom and volumes by 1.5% on average. Its competing phases and elements may have used any of our builds. Put on one zero, their energies agreed within 0.13 meV per atom in nine of ten, but about one magnetic run in fifty ended in another state."}, "notes": ["A learned potential took the relaxation's first steps, and DFT finished it. No distortion of lower symmetry was looked for, except any that an order of spins or orbitals brings, so the crystal may be unstable against one.", "The hull is built from a list of measured and predicted phases of these elements, in the same method. Most of those were relaxed by a learned potential and then loosely by DFT, which in a few left the potential's cell as it was.", "In our tests the cohesive energies of 22 transition metals missed by 0.4 eV per atom on average, and a compound carries its elements' errors in proportion.", "The states at the Fermi level are averaged over about 0.1 eV.", "A label such as Ni1 counts that element's sites, in the structure's order.", "The formation energy is relative to ferromagnetic fcc Ni and diamond Ge."], "values": {"formation_energy_eV_per_atom": -0.227, "energy_above_hull_meV_per_atom": 44, "cohesive_energy_eV_per_atom": 4.57, "band_gap_eV": 0.0, "states_at_fermi_level_per_eV_per_atom": 0.39, "unenhanced_sommerfeld_coefficient_mJ_per_K2_per_mol_of_atoms": 0.93, "density_g_per_cm3": 8.35, "volume_Å3_per_atom": 12.79, "magnetic_order": "none", "dimensions_of_bonding": 3, "is_polar": false, "nearest_neighbours_Å": {"Ni–Ge": 2.35}, "neighbours": {"Ni1": "5 Ge (4 at 2.40 and 1 at 2.41 Å) and 4 Ni (2 at 2.52 and 2 at 2.59 Å)", "Ni2": "5 Ge (1 at 2.35, 2 at 2.39 and 2 at 2.44 Å) and 5 Ni at 2.52 to 2.76 Å", "Ge1": "8 Ni (4 at 2.40 and 4 at 2.44 Å) [distorted cube]", "Ge2": "7 Ni (2 at 2.35, 4 at 2.39 and 1 at 2.41 Å)"}, "shortest_distances_of_other_pairs_Å": {"Ge–Ge": 3.24}, "lowest_mixture_of_other_formulas": [{"formula": "Ni5Ge3", "space_group": "C2/c", "share_of_atoms": 0.8, "formation_energy_eV_per_atom": -0.27, "structure_is_from": "the Materials Project"}, {"formula": "NiGe", "space_group": "Pnma", "share_of_atoms": 0.2, "formation_energy_eV_per_atom": -0.263, "structure_is_from": "the Materials Project"}], "energy_above_that_mixture_meV_per_atom": 41}, "structure": {"cell": {"a": 3.237, "b": 11.33, "c": 6.972}, "sites": [["Ni", "4c", 0, 0.4699, 0.25], ["Ni", "8f", 0, 0.3422, 0.5574], ["Ge", "4a", 0, 0, 0], ["Ge", "4c", 0, 0.2572, 0.25]], "relaxed_in": "r²SCAN", "before_relaxation": {"source": "a calculated one from the Open Quantum Materials Database", "space_group": "Cmcm", "cell": {"a": 3.284, "b": 11.41, "c": 7.074}, "sites": [["Ni", "4c", 0, 0.4692, 0.25], ["Ni", "8f", 0, 0.3419, 0.5575], ["Ge", "4a", 0, 0, 0], ["Ge", "4c", 0, 0.2564, 0.25]]}}, "notes_on_the_results": {"notes": ["The crystal lies 44 meV per atom above another structure of this formula, one built by analogy with a form of Ni₃Sn₂, in space group Pnma. That structure has a formation energy of −0.271 eV per atom and 12.5 Å³ per atom, and is listed with 20 atoms in its primitive cell. On its own mesh of k-points, that structure's gap is zero in r²SCAN.", "The relaxed crystal is itself among the listed phases, one built by analogy with a form of Pt₃Ge₂.", "No lower state came from starting with parallel spins."]}, "run_times": {"relaxation_and_ground_state": ["The learned potential PET-OMat, first guess at the structure, which DFT may not use (10 atoms): 8 s on 4 vCPUs (AMD EPYC).", "r²SCAN single point, 5 runs (10 atoms): from 9 s (270 k-points, light settings) to 21 s (750 k-points) on 4 vCPUs (AMD EPYC), summing to 75 s.", "r²SCAN relaxation, 2 runs (10 atoms): 10 s (288 k-points, 6 steps) and 13 s (750 k-points, 4 steps) on 16 vCPUs (AMD EPYC).", "r²SCAN single point with band energies (10 atoms, 400 k-points, bands at 301 k-points): 15 s on 16 vCPUs (AMD EPYC).", "Together these used 16 vCPU-minutes."]}}